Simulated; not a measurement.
{"formula": "C16H18O2", "space_group": "P2_1/c", "property": "Bader charges", "method": {"name": "r²SCAN+rVV10, with Bader's analysis of the density", "program": "our DFT code", "known_error": "In our tests on over 100 crystals, our DFT code's and VASP's mean charges of an element differed by 0.01 e in the median, and by about 0.3 e at most, in perchlorates, where our DFT code's match a calculation with all the electrons."}, "notes": ["Sites are numbered by element in the order of the structure's list, and are given only where an element's atoms differ by 0.05 e or more.", "A Bader charge is not an oxidation state: in a salt it's usually smaller, and in an alloy it also counts how the atoms share the space.", "Our own script averages the atoms' charges, and gives any maximum of the density on a bond between two like atoms of a non-metal or metalloid to those atoms.", "The remaining notes are on the crystal's structure and ground state.", "In a crystal of molecules, the gap in r²SCAN+rVV10 was typically 35 to 45% narrower than by G₀W₀ in our tests."], "values": {"mean_charges_e": {"C": 0.1, "H": 0.04, "O": -1.16}, "charges_of_unlike_sites_e": {"C1": -0.05, "C2": -0.04, "C3": 0.5, "C4": 0.0, "C5": -0.05, "C6": 0.46, "C7": -0.05, "C8": 0.04}, "mean_basin_volumes_Å3": {"C": 9.9, "H": 6.6, "O": 14.0}}, "structure": {"cell": {"a": 6.968, "b": 11.552, "c": 9.538, "beta": 127.22}, "sites": [["C", "4e", -0.0102, 0.0061, 0.1963], ["C", "4e", 0.1124, 0.6744, 0.1497], ["C", "4e", 0.1085, 0.1168, 0.45], ["C", "4e", 0.16, 0.0294, 0.3746], ["C", "4e", 0.2295, 0.5647, 0.4064], ["C", "4e", 0.2482, 0.2327, 0.7001], ["C", "4e", 0.2807, 0.6471, 0.3273], ["C", "4e", 0.3946, 0.5345, 0.9853], ["H", "4e", 0.0311, 0.5604, 0.6374], ["H", "4e", 0.0981, 0.2155, 0.705], ["H", "4e", 0.1554, 0.7392, 0.0905], ["H", "4e", 0.2138, 0.1867, 0.128], ["H", "4e", 0.3607, 0.5443, 0.545], ["H", "4e", 0.3765, 0.6164, 0.921], ["H", "4e", 0.4535, 0.6909, 0.4027], ["H", "4e", 0.4143, 0.2413, 0.8329], ["H", "4e", 0.4371, 0.5542, 0.1134], ["O", "4e", 0.2862, 0.1392, 0.6227]], "relaxed_in": "r²SCAN+rVV10", "starting_structure": "a measured one from the Crystallography Open Database"}, "ground_state": {"method": "r²SCAN+rVV10", "program": "our DFT code", "energy_above_hull_meV_per_atom": 164, "magnetic_order": "none"}, "notes_on_the_results": {"notes": ["The remaining notes are on the crystal's structure and ground state.", "Its volume ends 9% smaller than in the measured structure from which it began. The calculation leaves out thermal and zero-point expansion."]}, "run_times": {"this_property": ["Our DFT code, r²SCAN+rVV10 single point with Bader charges (72 atoms, 60 k-points): 56 s on 16 vCPUs (Intel Xeon)."]}}